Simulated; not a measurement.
{"formula": "Ag2MgAlS4", "space_group": "I-4", "property": "plasma frequency and Fermi velocity", "method": {"name": "r²SCAN", "program": "The DFT code and BoltzTraP2 26.3.1", "known_error": "In our tests on 28 metals, its plasma frequencies missed the measured ones by 13% in the median and were mostly too high, most of all in the magnets Fe and FeSn, at 1.7 and 2.6 times the measured."}, "notes": ["BoltzTraP2 interpolated the bands from 168 irreducible k-points. The sums over the Fermi surface are at 300 K, without spin–orbit coupling. The plasma frequency is Drude's, unscreened. All electrons are taken to have one mean free path λ, which isn't calculated. Correlations that make electrons heavier are left out.", "These are the figures of the magnetic order that is given, and can change much with that order."], "caution": "The crystal's structure or ground state is in some doubt; see the notes after the results.", "values": {"plasma_frequency_eV": 1.15, "rms_fermi_velocity_1e5_m_per_s": 1.55, "resistivity_times_mean_free_path_1e-16_ohm_m2": 69.5, "lowest_plasma_frequency_eV": 1.08, "highest_plasma_frequency_eV": 1.18, "resistivity_times_mean_free_path_along_best_axis_1e-16_ohm_m2": 64.5, "resistivity_times_mean_free_path_along_worst_axis_1e-16_ohm_m2": 82.4, "spin_polarisation_of_current_percent": -78}, "structure": {"cell": {"a": 5.706, "c": 10.873}, "sites": [["Ag", "2a", 0, 0, 0], ["Ag", "2c", 0, 0.5, 0.25], ["Mg", "2b", 0, 0, 0.5], ["Al", "2d", 0, 0.5, 0.75], ["S", "8g", 0.2241, 0.2649, 0.6322]], "relaxed_in": "r²SCAN", "starting_structure": "a calculated one from the Alexandria database"}, "ground_state": {"method": "r²SCAN", "program": "dft", "energy_above_hull_meV_per_atom": 91, "magnetic_order": "ferromagnetic"}, "notes_on_the_results": {"notes": ["The plasma frequency is 1.18 eV in the ab plane and 1.08 along c, with a root mean square of 1.15.", "The resistivity times λ is 64.5 × 10⁻¹⁶ Ω m² in the ab plane and 82.4 along c, with a harmonic mean of 69.5.", "The mean plasma frequency is 0.38 eV for the majority spin and 1.08 eV for the minority spin, which add in squares. In these sums the two spins have 0.15 and 0.31 states per eV and atom, with root-mean-square velocities of 0.89 and 1.78 × 10⁵ m/s. With one relaxation time, the current's spin polarisation is 78%, in favour of the minority spin.", "The remaining notes are on the crystal's structure and ground state.", "DFT often gives a metal weak moments that the real one lacks, so this one's may not be real."]}, "run_times": {"this_property": ["r²SCAN single point with band energies, 3 runs (8 atoms, 576 k-points, spin-polarised): from 35 s (bands at 67 k-points) to 46 s (bands at 320 k-points) on 16 vCPUs (Intel Xeon), summing to 2.1 min.", "BoltzTraP2, band interpolation and Boltzmann transport, 2 runs (8 atoms, 7 bands): 3 s (67 irreducible k-points) and 3 s (168 irreducible k-points) on 4 vCPUs (Intel Xeon).", "Together these used 34 vCPU-minutes."]}}